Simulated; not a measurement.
{"material": "Pm-3m RuAl(100) on P-3m1 SiTe₂(01-11)", "family": "joints between two conductors", "design": {"substrate": "SiTe2", "film": "RuAl", "fit": 1}, "method": "One abrupt interface between two stoichiometric slabs in vacuum, at 0 K, with the film strained to the substrate. Indices are on the axes of each space group's standard setting. Each crystal was relaxed beforehand in r²SCAN+rVV10 in VASP. The learned potential PET-MAD ranked its faces and endings, and with D3 chose the arrangement, and but for magnetic metals and some other magnets set the film's thinning and inner displacements and each slab's far face, which DFT holds as they are. r²SCAN+rVV10 in our DFT code (PAW, 480 eV, dipole correction) relaxed up to 6 Å on each side of the interface, and the same atoms of each slab alone, for up to three pairs of endings. The values are those of the pair with the highest work of separation less the cost of its two cuts, which is the potential's less what the bare slabs gain in DFT.", "check_against_measurements": {"summary": "The works were compared with published values for 30 pairs. The 6 pairs of solid elements, whose values rest on estimated surface energies, were 0.27 J/m² off (root mean square), but the 24 of a metal on a carbide, nitride or boride, mostly measured as liquid drops and then raised by 28% (the median by which the solid metals' calculated surface energies exceed their liquids' measured surface tensions), were 1.3 J/m² too high on average, and their differences hardly beat predicting none (1.15 against 1.26 J/m²). The work functions of 41 faces, nearly all of elements, were 0.31 eV off, and 0.11 eV too low on average. Works between other compounds, and the distance, are unchecked. About a fifth of the library was added after this comparison: most of its magnets, ordered alloys and semimetals, every crystal of over 24 atoms, and those with Pr, Nd or a noble gas.", "properties": {"work of separation": {"bar": "missed, with an error in a change of 1.18 J/m², against a bar of 0.45 and 1.44 for predicting no change", "least_change_taken_as_resolved": "1.45 J/m²"}, "contact potential": {"bar": "missed, with an error in a change of 0.41 eV, against a bar of 0.30 and 0.82 for predicting no change", "least_change_taken_as_resolved": "0.45 eV"}}}, "warnings": ["Nothing tests how far the two crystals would react in time, or whether this interface could be grown. Other faces, endings or oxygen contents can give very different values."], "caution": "Some of these results are doubtful; see the notes after them.", "substrate": {"formula": "SiTe2", "space_group": "P-3m1", "lattice_lengths_A": [3.786, 3.786, 6.783], "face": "(01-11)", "cells_in_the_ending": 1, "outer_planes_before_relaxing": "SiTe, Te at 0.6 Å, SiTe at 3.1 Å", "on_the_relaxed_bare_face": "each element's outermost atom lies at a depth of 0.0 Å for Te and 1.2 Å for Si", "bare_work_function_eV": 4.79}, "film": {"formula": "RuAl", "space_group": "Pm-3m", "lattice_lengths_A": [2.979, 2.979, 2.979], "face": "(100)", "cells_in_the_ending": 1, "outer_planes_before_relaxing": "Ru, Al at 1.5 Å, Ru at 3.0 Å", "on_the_relaxed_bare_face": "each element's outermost atom lies at a depth of 0.0 Å for Ru and 1.5 Å for Al", "note": "The lattice lengths are the unstrained crystal's, and the bare levels the strained film's.", "bare_work_function_eV": 4.65}, "fit": "16 cells of RuAl(100) on 5 of SiTe₂(01-11), with [031] along [10-1-1], in 142.6 Å² and 188 atoms; the film is strained by +0.5% and +0.0% in the plane and +0.0% along its normal", "values": {"work_of_separation_J_per_m2": 4.53, "shortest_distance_across_A": 2.28, "contact_potential_eV": -0.14}, "standard_errors": {}, "definitions": {"work_of_separation_J_per_m2": "The energy to part the interface into two relaxed slabs, with the film still strained.", "shortest_distance_across_A": "The shortest distance between an atom of the substrate and one of the film.", "contact_potential_eV": "The film's work function less the substrate's, on the bare faces that join."}, "search": ["the learned potential PET-MAD, with D3's dispersion, relaxed 32 placings of 2 pairs of endings, and has a work of separation of 4.56 J/m² for this one", "SiTe₂ ends, before relaxing and in one cell of its face, in SiTe, Te at 0.6 Å, SiTe at 3.1 Å", "RuAl ends, before relaxing and in one cell of its face, in Ru, Al at 1.5 Å, Ru at 3.0 Å"], "other_endings": [], "bonding": "shortest distance across 2.28 Å (Ru–Si, the film's atom first); contacts within 1.17 times their covalent radii and 0.7 Å of both atoms' shortest: Ru–Si 12.6 per nm² at 2.28–2.49 Å, Ru–Te 22.4 per nm² at 2.48–3.14 Å, Al–Si 0.7 per nm² at 2.68 Å", "structure": {"cell_A": [[5.679, 7.534, 0.0], [-13.251, 7.534, 0.0], [0.0, 0.0, 35.84]], "symbols": "Te Si Te Te Si Te Te Si Te Te Si Te Te Si Te Te Si Te Te Si Te Te Si Te Te Si Te Te Si Te Te Si Te Te Si Te Te Si Te Te Si Te Te Si Te Te Si Te Te Si Te Te Si Te Te Si Te Te Si Te Al Ru Al Ru Al Ru Al Ru Al Ru Al Ru Al Ru Al Ru Al Ru Al Ru Al Ru Al Ru Al Ru Al Ru Al Ru Al Ru Al Ru Al Ru Al Ru Al Ru Al Ru Al Ru Al Ru Al Ru Al Ru Al Ru Al Ru Al Ru Al Ru Al Ru Al Ru Al Ru Al Ru Al Ru Al Ru Al Ru Al Ru Al Ru Al Ru Al Ru Al Ru Al Ru Al Ru Al Ru Al Ru Al Ru Al Ru Al Ru Al Ru Al Ru Al Ru Al Ru Al Ru Al Ru Al Ru Al Ru Al Ru Al Ru Al Ru Al Ru Al Ru Al Ru Al Ru Al Ru", "substrate_atoms": 60, "positions_from_the_learned_potential_A": [[-6.34, 13.68, 6.93], [-8.23, 12.41, 8.02], [-5.12, 10.0, 7.87], [-7.63, 12.46, 10.49], [-5.56, 10.36, 10.61], [-7.5, 8.49, 10.85], [-5.65, 10.96, 13.38], [-7.57, 8.91, 13.49], [4.86, 6.93, 14.86], [-7.37, 9.45, 16.48], [-9.67, 8.38, 16.87], [-6.07, 13.45, 17.13], [-8.23, 6.15, 6.93], [-4.44, 12.41, 8.02], [-1.34, 10.0, 7.87], [-3.85, 12.46, 10.49], [-1.77, 10.36, 10.61], [-3.72, 8.49, 10.85], [-1.93, 10.59, 13.78], [-3.96, 9.11, 13.33], [-9.95, 7.2, 14.33], [-4.24, 9.98, 17.07], [-5.13, 7.03, 17.63], [-8.42, 5.34, 17.04], [-4.45, 6.15, 6.93], [-6.34, 4.88, 8.02], [-3.23, 2.46, 7.87], [-5.74, 4.93, 10.49], [-3.66, 2.83, 10.61], [0.07, 8.49, 10.85], [-3.83, 3.55, 13.17], [0.16, 9.22, 13.31], [-4.92, 7.11, 14.68], [-1.23, 9.01, 17.06], [-2.29, 6.13, 17.52], [-4.62, 3.87, 16.6], [3.12, 6.15, 6.93], [1.24, 4.88, 8.02], [-8.91, 10.0, 7.87], [1.83, 4.93, 10.49], [-9.34, 10.36, 10.61], [-11.29, 8.49, 10.85], [-9.35, 10.92, 13.39], [-11.14, 9.14, 13.27], [1.38, 7.57, 14.74], [1.19, 1.85, 16.59], [4.42, 7.17, 17.49], [-9.62, 11.76, 17.08], [-0.66, 6.15, 6.93], [-2.55, 4.88, 8.02], [0.56, 2.46, 7.87], [-1.96, 4.93, 10.49], [0.12, 2.83, 10.61], [3.86, 8.49, 10.85], [0.06, 3.17, 13.41], [-1.95, 1.38, 13.54], [-2.17, 6.32, 14.9], [-1.95, 2.86, 16.55], [1.6, 8.05, 17.54], [0.55, 5.16, 17.05], [-5.99, 13.66, 28.91], [-7.89, 12.72, 27.65], [-5.99, 13.66, 26.09], [-7.89, 12.72, 24.65], [-6.0, 13.66, 23.17], [-7.89, 12.71, 21.69], [-5.99, 13.68, 20.28], [-7.95, 12.78, 18.75], [-8.83, 5.19, 28.91], [-5.05, 11.77, 27.65], [-8.83, 5.18, 26.09], [-5.05, 11.77, 24.65], [-8.84, 5.18, 23.18], [-5.06, 11.77, 21.7], [-8.85, 5.16, 20.29], [-5.0, 11.78, 18.74], [-5.99, 4.24, 28.91], [-2.21, 10.83, 27.65], [-5.99, 4.24, 26.09], [-2.21, 10.83, 24.65], [-5.99, 4.24, 23.17], [-2.21, 10.83, 21.69], [-6.01, 4.24, 20.24], [-2.27, 10.82, 18.66], [-3.16, 3.3, 28.91], [0.63, 9.89, 27.65], [-3.16, 3.3, 26.09], [0.63, 9.89, 24.65], [-3.15, 3.3, 23.17], [0.63, 9.9, 21.68], [-3.16, 3.31, 20.24], [0.6, 9.89, 18.66], [-0.32, 2.36, 28.91], [-2.21, 1.42, 27.65], [-0.32, 2.36, 26.09], [-2.21, 1.42, 24.65], [-0.32, 2.36, 23.17], [-2.2, 1.42, 21.67], [-0.31, 2.36, 20.19], [-2.23, 1.42, 18.65], [-10.73, 8.95, 28.91], [-12.62, 8.01, 27.65], [-10.73, 8.95, 26.09], [-12.62, 8.01, 24.65], [-10.72, 8.96, 23.16], [-12.61, 8.02, 21.67], [-10.7, 8.94, 20.2], [-12.6, 7.97, 18.66], [-7.89, 8.01, 28.91], [-9.78, 7.07, 27.65], [-7.89, 8.01, 26.09], [-9.78, 7.07, 24.65], [-7.89, 8.01, 23.17], [-9.78, 7.07, 21.68], [-7.9, 7.98, 20.22], [-9.79, 6.97, 18.65], [-5.05, 7.07, 28.91], [-6.94, 6.12, 27.65], [-5.05, 7.07, 26.09], [-6.94, 6.12, 24.65], [-5.04, 7.07, 23.17], [-6.94, 6.13, 21.72], [-5.02, 7.09, 20.32], [-6.89, 6.13, 18.84], [-2.21, 6.13, 28.91], [-4.1, 5.18, 27.65], [-2.21, 6.12, 26.09], [-4.1, 5.18, 24.65], [-2.2, 6.12, 23.17], [-4.1, 5.18, 21.7], [-2.21, 6.12, 20.27], [-4.1, 5.22, 18.7], [0.63, 5.19, 28.91], [-1.26, 4.24, 27.65], [0.63, 5.18, 26.09], [-1.26, 4.24, 24.65], [0.63, 5.18, 23.16], [-1.26, 4.23, 21.67], [0.62, 5.17, 20.24], [-1.29, 4.28, 18.64], [-9.78, 11.78, 28.91], [1.58, 3.3, 27.65], [-9.78, 11.77, 26.09], [1.58, 3.3, 24.65], [-9.79, 11.77, 23.16], [1.57, 3.29, 21.67], [-9.8, 11.75, 20.26], [1.61, 3.35, 18.65], [-6.94, 10.84, 28.91], [-8.83, 9.89, 27.65], [-6.94, 10.83, 26.09], [-8.83, 9.89, 24.65], [-6.95, 10.83, 23.17], [-8.83, 9.88, 21.67], [-6.94, 10.85, 20.19], [-8.83, 9.87, 18.68], [-4.1, 9.89, 28.91], [-6.0, 8.95, 27.65], [-4.1, 9.89, 26.09], [-6.0, 8.95, 24.65], [-4.11, 9.89, 23.17], [-6.01, 8.96, 21.68], [-4.1, 9.89, 20.27], [-6.0, 8.93, 18.67], [-1.26, 8.95, 28.91], [-3.16, 8.01, 27.65], [-1.26, 8.95, 26.09], [-3.16, 8.01, 24.65], [-1.25, 8.95, 23.17], [-3.14, 8.01, 21.68], [-1.26, 8.97, 20.26], [-3.17, 8.04, 18.6], [1.58, 8.01, 28.91], [-0.32, 7.07, 27.65], [1.58, 8.01, 26.09], [-0.32, 7.07, 24.65], [1.58, 8.01, 23.16], [-0.31, 7.07, 21.66], [1.59, 8.03, 20.27], [-0.34, 7.08, 18.63], [4.42, 7.07, 28.91], [2.52, 6.12, 27.65], [4.42, 7.07, 26.09], [2.52, 6.12, 24.65], [4.41, 7.07, 23.16], [2.52, 6.12, 21.66], [4.42, 7.09, 20.26], [2.5, 6.14, 18.57]], "relaxed_positions_A": [[-6.34, 13.68, 6.93], [-8.23, 12.41, 8.02], [-5.12, 10.0, 7.87], [-7.63, 12.46, 10.49], [-5.56, 10.36, 10.61], [-7.5, 8.49, 10.85], [-5.61, 10.92, 13.4], [-7.45, 8.86, 13.5], [4.86, 6.94, 14.89], [-7.33, 9.46, 16.56], [-9.6, 8.35, 16.92], [-6.02, 13.43, 17.17], [-8.23, 6.15, 6.93], [-4.44, 12.41, 8.02], [-1.34, 10.0, 7.87], [-3.85, 12.46, 10.49], [-1.77, 10.36, 10.61], [-3.72, 8.49, 10.85], [-1.88, 10.6, 13.78], [-3.9, 9.09, 13.35], [-9.85, 7.14, 14.33], [-4.24, 9.99, 17.13], [-5.15, 7.0, 17.69], [-8.34, 5.34, 17.07], [-4.45, 6.15, 6.93], [-6.34, 4.88, 8.02], [-3.23, 2.46, 7.87], [-5.74, 4.93, 10.49], [-3.66, 2.83, 10.61], [0.07, 8.49, 10.85], [-3.81, 3.52, 13.18], [0.18, 9.18, 13.32], [-4.95, 7.09, 14.73], [-1.23, 9.01, 17.1], [-2.3, 6.1, 17.57], [-4.59, 3.85, 16.64], [3.12, 6.15, 6.93], [1.24, 4.88, 8.02], [-8.91, 10.0, 7.87], [1.83, 4.93, 10.49], [-9.34, 10.36, 10.61], [-11.29, 8.49, 10.85], [-9.22, 10.84, 13.43], [-11.05, 9.1, 13.29], [1.53, 7.56, 14.73], [1.25, 1.82, 16.64], [4.44, 7.16, 17.55], [-9.58, 11.75, 17.14], [-0.66, 6.15, 6.93], [-2.55, 4.88, 8.02], [0.56, 2.46, 7.87], [-1.96, 4.93, 10.49], [0.12, 2.83, 10.61], [3.86, 8.49, 10.85], [0.16, 3.15, 13.43], [-1.94, 1.41, 13.58], [-2.2, 6.25, 14.95], [-1.91, 2.83, 16.6], [1.63, 8.05, 17.58], [0.57, 5.15, 17.1], [-5.98, 13.65, 28.98], [-7.87, 12.7, 27.73], [-5.98, 13.65, 26.17], [-7.87, 12.71, 24.72], [-5.99, 13.66, 23.24], [-7.88, 12.7, 21.75], [-5.97, 13.67, 20.32], [-7.92, 12.79, 18.79], [-8.82, 5.17, 28.98], [-5.03, 11.76, 27.73], [-8.82, 5.17, 26.17], [-5.03, 11.76, 24.72], [-8.83, 5.17, 23.24], [-5.06, 11.75, 21.78], [-8.85, 5.13, 20.35], [-5.01, 11.77, 18.83], [-5.98, 4.23, 28.98], [-2.19, 10.82, 27.73], [-5.98, 4.23, 26.17], [-2.19, 10.82, 24.72], [-5.97, 4.22, 23.24], [-2.19, 10.81, 21.77], [-6.0, 4.21, 20.29], [-2.27, 10.81, 18.71], [-3.14, 3.29, 28.98], [0.65, 9.88, 27.73], [-3.14, 3.29, 26.17], [0.65, 9.88, 24.72], [-3.13, 3.28, 23.23], [0.65, 9.88, 21.73], [-3.15, 3.3, 20.27], [0.62, 9.88, 18.7], [-0.3, 2.35, 28.98], [-2.19, 1.4, 27.73], [-0.3, 2.35, 26.17], [-2.19, 1.4, 24.72], [-0.3, 2.35, 23.23], [-2.18, 1.41, 21.72], [-0.28, 2.35, 20.22], [-2.21, 1.43, 18.7], [-10.71, 8.94, 28.98], [-12.61, 8.0, 27.73], [-10.71, 8.94, 26.17], [-12.61, 8.0, 24.72], [-10.71, 8.95, 23.23], [-12.59, 8.02, 21.73], [-10.68, 8.92, 20.21], [-12.57, 7.95, 18.71], [-7.87, 8.0, 28.98], [-9.77, 7.05, 27.73], [-7.87, 8.0, 26.17], [-9.77, 7.06, 24.72], [-7.87, 8.01, 23.24], [-9.76, 7.06, 21.75], [-7.89, 7.98, 20.25], [-9.75, 6.93, 18.69], [-5.03, 7.06, 28.98], [-6.93, 6.11, 27.73], [-5.03, 7.05, 26.17], [-6.93, 6.11, 24.72], [-5.03, 7.06, 23.24], [-6.93, 6.11, 21.79], [-5.0, 7.08, 20.37], [-6.88, 6.1, 18.93], [-2.19, 6.12, 28.98], [-4.09, 5.17, 27.73], [-2.19, 6.11, 26.17], [-4.09, 5.17, 24.72], [-2.19, 6.1, 23.23], [-4.08, 5.17, 21.75], [-2.2, 6.11, 20.3], [-4.1, 5.19, 18.75], [0.65, 5.17, 28.98], [-1.25, 4.23, 27.73], [0.65, 5.17, 26.17], [-1.25, 4.23, 24.72], [0.65, 5.16, 23.22], [-1.24, 4.22, 21.72], [0.63, 5.16, 20.27], [-1.27, 4.26, 18.69], [-9.77, 11.77, 28.98], [1.59, 3.29, 27.73], [-9.77, 11.76, 26.17], [1.59, 3.29, 24.72], [-9.77, 11.75, 23.23], [1.59, 3.28, 21.72], [-9.77, 11.74, 20.29], [1.63, 3.34, 18.69], [-6.93, 10.82, 28.98], [-8.82, 9.88, 27.73], [-6.93, 10.82, 26.17], [-8.82, 9.88, 24.72], [-6.95, 10.82, 23.24], [-8.82, 9.87, 21.73], [-6.93, 10.83, 20.24], [-8.81, 9.87, 18.73], [-4.09, 9.88, 28.98], [-5.98, 8.94, 27.73], [-4.09, 9.88, 26.17], [-5.98, 8.94, 24.72], [-4.09, 9.87, 23.24], [-5.99, 8.95, 21.75], [-4.08, 9.87, 20.32], [-5.97, 8.92, 18.74], [-1.25, 8.94, 28.98], [-3.14, 8.0, 27.73], [-1.25, 8.94, 26.17], [-3.14, 8.0, 24.72], [-1.23, 8.93, 23.24], [-3.12, 8.0, 21.75], [-1.25, 8.96, 20.29], [-3.16, 8.03, 18.65], [1.59, 8.0, 28.98], [-0.3, 7.05, 27.73], [1.59, 8.0, 26.17], [-0.3, 7.06, 24.72], [1.6, 8.0, 23.23], [-0.3, 7.05, 21.73], [1.6, 8.01, 20.3], [-0.32, 7.08, 18.65], [4.43, 7.06, 28.98], [2.54, 6.11, 27.73], [4.43, 7.05, 26.17], [2.54, 6.11, 24.72], [4.43, 7.06, 23.23], [2.54, 6.11, 21.73], [4.44, 7.08, 20.29], [2.51, 6.13, 18.63]], "largest_force_eV_per_A": 0.029}, "notes_on_the_results": {"warnings": ["The joined cell has rearranged, moving an atom of Te in SiTe₂ by 1.9 Å, and another search could end elsewhere.", "The crystals have begun to react or mix, and the values include that. These atoms have lost at least half of their shortest bonds to their own crystal, and are bonded to the other: 2 Te of SiTe₂ (from Si to Ru).", "Alone, the slab of SiTe₂ has rearranged, moving an atom of Te by 1.5 Å. Its bare levels are that slab's, and the work is measured against it.", "In the joined cell, through much of the slab of SiTe₂, some distances between neighbours have changed by about 0.5 Å beyond any strain, so it may no longer have the structure that is named."]}, "run_times": ["structure search with the learned potential PET-MAD and D3 (188 atoms): 460 s on 16 vCPUs (AMD EPYC).", "r²SCAN+rVV10 relaxation of a slab in our DFT code, 3 runs (60 to 188 atoms): 134 to 1,137 s each on 16 vCPUs (Intel Xeon).", "r²SCAN+rVV10 single point of a slab in our DFT code, 3 runs (60 to 188 atoms): 74 to 463 s each on 16 vCPUs (Intel Xeon)."]}